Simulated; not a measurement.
{"formula": "Cr4OF11", "space_group": "C2", "property": "magnetic ground state among collinear orders", "method": {"name": "r²SCAN+U (U = 1 eV on Cr)", "program": "dft", "known_error": "On oxides and halides with a U in our tests, it told rightly whether a magnet has a net moment or is an antiferromagnet in 158 of 184, missed measured ordered moments by 0.3 μB on average, and gave an order to 10 of 11 that really have none. Its competing phases and elements may have used any of our builds. Put on one zero, their energies agreed within 0.13 meV per atom in nine of ten, but about one magnetic run in fifty ended in another state."}, "notes": ["The moments are spins alone, and a site's is that within a sphere whose radius is about 0.4 of its atom's shortest bond.", "A label such as Cr1 counts that element's sites, in the structure's order.", "In our tests on five chlorides and bromides, the gap in r²SCAN with a U was up to 1.5 eV too narrow. We have tested no fluoride, whose gap may be several eV too narrow."], "caution": "Some of these results are doubtful; see the notes after them.", "structure": {"cell": {"a": 9.2, "b": 4.928, "c": 8.45, "beta": 107.16}, "sites": [["Cr", "4c", 0.1173, 0, 0.8832], ["Cr", "4c", 0.1266, 0.4956, 0.3734], ["O", "2a", 0, 0.1302, 0], ["F", "2b", 0, 0.6261, 0.5], ["F", "4c", 0.0006, 0.1794, 0.3133], ["F", "4c", 0.0011, 0.6799, 0.1815], ["F", "4c", 0.2467, 0.8687, 0.7528], ["F", "4c", 0.2496, 0.3122, 0.5655], ["F", "4c", 0.2498, 0.8099, 0.0656]], "relaxed_in": "r²SCAN+U (U = 1 eV on Cr)", "starting_structure": "a calculated one from the Alexandria database"}, "values": {"magnetic_order": "ferromagnetic", "kind_of_order_is_decided_in_this_method": false, "net_moment_μB_per_formula_unit": 11.0, "magnetisation_T": 0.7, "site_moments_μB": {"Cr1": 2.12, "Cr2": 2.41, "O": -0.38}, "list_of_orders": [{"order": "spins opposed in none of the Cr1–Cr1 pairs at 3.33 Å, all of the Cr1–Cr2 pairs at 3.58 Å and 2/3 of the Cr2–Cr2 pairs at 3.60 Å", "energy_meV_per_magnetic_atom": -3.8}, {"order": "spins opposed in none of the Cr1–Cr1 pairs at 3.33 Å, all of the Cr1–Cr2 pairs at 3.58 Å and 1/3 of the Cr2–Cr2 pairs at 3.60 Å", "energy_meV_per_magnetic_atom": -3.1}, {"order": "spins opposed in none of the Cr1–Cr1 pairs at 3.33 Å, none of the Cr1–Cr2 pairs at 3.58 Å and 2/3 of the Cr2–Cr2 pairs at 3.60 Å", "energy_meV_per_magnetic_atom": -2.4}, {"order": "parallel spins", "energy_meV_per_magnetic_atom": 0}, {"order": "spins opposed in all of the Cr1–Cr1 pairs at 3.33 Å, all of the Cr1–Cr2 pairs at 3.58 Å and all of the Cr2–Cr2 pairs at 3.60 Å", "energy_meV_per_magnetic_atom": 163}]}, "ground_state": {"method": "r²SCAN+U", "program": "dft", "energy_above_hull_meV_per_atom": 28}, "notes_on_the_results": {"notes": ["By their coarse meshes of k-points, the list's energies can be several meV off.", "The magnetic order is undecided, since the runs disagree on how the lowest states rank. One of them has opposed spins and no net moment, and the values are for another. The pairs that F bridges at over 140° are Cr–F–Cr at 3.61 Å (141 to 142°) and 3.64 Å (141°).", "This is the lowest state found from 21 collinear starts. The list's distances and energies, per Cr, are from rougher runs with fewer k-points, on the structure relaxed from parallel spins. The differences below zero are too small for those runs to tell, and the lowest had no final run. The list leaves out further states, from −2.0 up.", "The electrons with a U may settle in several states, and this is the lowest that a search found in this cell."]}}